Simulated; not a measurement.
{"formula": "Mg2Rh5P3", "space_group": "Cmc2_1", "property": "electric field gradients and quadrupole couplings", "method": {"name": "r²SCAN", "program": "dft", "known_error": "In our tests on 74 crystals, 83 quadrupole couplings of various elements lay typically 10% from the measured ones, and within 25% four times in five, though small ones can be far off."}, "notes": ["The gradients are for atoms at rest. Vzz is the tensor's principal value of largest size. A coupling is the size of eQVzz/h, for the isotope's tabulated quadrupole moment Q (Stone, IAEA, INDC(NDS)-0833, 2021). A site's number counts its element's sites in the structure's order."], "caution": "Some of these results are doubtful; see the notes after them.", "structure": {"cell": {"a": 3.907, "b": 23.631, "c": 6.115}, "sites": [["Mg", "4a", 0, 0.0193, 0], ["Mg", "4a", 0, 0.3289, 0.0359], ["Rh", "4a", 0, 0.0934, 0.3707], ["Rh", "4a", 0, 0.1979, 0.8503], ["Rh", "4a", 0, 0.2216, 0.2958], ["Rh", "4a", 0, 0.3774, 0.5379], ["Rh", "4a", 0, 0.4463, 0.1636], ["P", "4a", 0, 0.1061, 0.7579], ["P", "4a", 0, 0.2806, 0.5934], ["P", "4a", 0, 0.4558, 0.7836]], "relaxed_in": "r²SCAN", "starting_structure": "a calculated one from the Alexandria database"}, "values": {"sites": {"Mg1": {"Vzz_1e21_V_per_m2": -0.85, "asymmetry": 0.29, "Vzz_axis": "at 18° to its shortest bond (to P)", "isotope": "25Mg", "quadrupole_coupling_size_MHz": 4.11, "highest_NQR_line_MHz": 1.21}, "Mg2": {"Vzz_1e21_V_per_m2": -1.06, "asymmetry": 0.3, "Vzz_axis": "along a", "isotope": "25Mg", "quadrupole_coupling_size_MHz": 5.12, "highest_NQR_line_MHz": 1.51}, "Rh1": {"Vzz_1e21_V_per_m2": 4.8, "asymmetry": 0.17}, "Rh2": {"Vzz_1e21_V_per_m2": 5.3, "asymmetry": 0.42}, "Rh3": {"Vzz_1e21_V_per_m2": 4.09, "asymmetry": 0.3}, "Rh4": {"Vzz_1e21_V_per_m2": 1.75, "asymmetry": 0.99}, "Rh5": {"Vzz_1e21_V_per_m2": -6.12, "asymmetry": 0.55}, "P1": {"Vzz_1e21_V_per_m2": -2.34, "asymmetry": 0.4}, "P2": {"Vzz_1e21_V_per_m2": -0.82, "asymmetry": 0.51}, "P3": {"Vzz_1e21_V_per_m2": -2.92, "asymmetry": 0.45}}}, "ground_state": {"method": "r²SCAN", "program": "dft", "energy_above_hull_meV_per_atom": 78, "magnetic_order": "none"}, "notes_on_the_results": {"notes": ["At Rh1, Rh2, Rh3, Rh4, Rh5, P1, P2 and P3, a coarser mesh of k-points may change the gradient by up to a quarter, or by 0.04 × 10²¹ V/m² where it is small.", "Where the asymmetry is near 1, Vzz's sign and axis say little."]}, "run_times": {"this_property": ["r²SCAN single point with electric field gradients, 2 runs (20 atoms): 36 s (360 k-points) and 67 s (972 k-points) on 16 vCPUs (Intel Xeon)."]}}